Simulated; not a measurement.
{"formula": "Ca3Fe2Ge7", "space_group": "Cmmm", "property": "orbital make-up of the electronic states", "method": {"name": "r²SCAN, with Löwdin's projections of the states", "program": "our DFT code", "known_error": "In our tests on 61 crystals, our DFT code and VASP agreed within 0.05 eV on a centre and 1 point on a share nine times in ten, but another choice of orbitals often changes a share by 10 to 60% of itself, and typically moves a centre by 0.1 eV, or by 0.3 for an early metal's d and 0.7 for a metal's p."}, "notes": ["Our DFT code projects the states on free atoms' orbitals, made orthogonal by Löwdin's method, and our own script averages over energy, so counts and shares are approximate.", "A shell's centre is the mean energy of the middle 80% of its filled states, over all its element's atoms, and its marks are the means around their 10% and 90% points. Its count includes its share of the bonds, so a formally empty shell has one too.", "Energies are from the Fermi level, and states are counted down to −12 eV, or −17 for Ge 4s and Ge 4p. A shell may have gaps between its marks, so its centre is a mean and needn't be a level. Weight in a distant band can pull a mark far out, and the centre too.", "Densities of states are of both spins, and are converged to about 5%, except beside narrow peaks and in dips. Those at the Fermi level are averaged over about 0.1 eV, so beside a steep edge they take in its tail.", "The rest of the states lies in shells that aren't named, such as most elements' outer s, or in no orbital, as between the atoms. Most metals' empty p shells aren't projected on, so their neighbours' counts and shares take in part of that weight.", "The empty d shell of Ca is projected on for the shares, and not for the counts.", "The d shell of Ca is wide enough to take in part of the neighbours' states, so its weight at the Fermi level can be too high.", "The remaining notes are on the crystal's structure and ground state.", "r²SCAN puts the magnetic metals Cr, Fe and Co too low in energy beside many of their compounds, so one that has been made can seem unstable, most of all where that element is among its competing phases.", "r²SCAN can give a metal moments that are too large, or that the real one lacks, and can choose the wrong order."], "structure": {"cell": {"a": 4.182, "b": 25.44, "c": 4.372}, "sites": [["Ca", "2a", 0, 0, 0], ["Ca", "4j", 0, 0.3158, 0.5], ["Fe", "4i", 0, 0.1269, 0], ["Ge", "2c", 0.5, 0, 0.5], ["Ge", "4i", 0, 0.2199, 0], ["Ge", "4i", 0, 0.4132, 0], ["Ge", "4j", 0, 0.0878, 0.5]], "relaxed_in": "r²SCAN", "starting_structure": "a calculated one from the Alexandria database"}, "values": {"filled_shells": {"Fe 3d": {"electrons_per_atom": 6.9, "centre_eV": -2.47, "lower_mark_eV": -4.1, "upper_mark_eV": -0.6}, "Ge 4s": {"electrons_per_atom": 1.6, "centre_eV": -8.5, "lower_mark_eV": -10.9, "upper_mark_eV": -4.0}, "Ge 4p": {"electrons_per_atom": 3.0, "centre_eV": -2.94, "lower_mark_eV": -7.1, "upper_mark_eV": -0.7}}, "states_at_the_fermi_level_per_eV_per_atom": 0.51, "mean_states_per_eV_per_atom_in_ranges_from_the_fermi_level": {"−1.5 to 0 eV": 0.54, "−0.3 to 0 eV": 0.46, "0 to 0.3 eV": 0.52, "0 to 1.5 eV": 0.47}, "shares_at_the_fermi_level_percent": {"Ge 4p": 39, "Fe 3d": 37, "Ca 3d": 13, "Ge 4s": 7, "the rest": 5}, "states_at_the_fermi_level_per_eV_per_atom_of_its_element": {"Ca 3d": 0.26, "Fe 3d": 1.14, "Ge 4s": 0.059, "Ge 4p": 0.34}}, "ground_state": {"method": "r²SCAN", "program": "our DFT code", "energy_above_hull_meV_per_atom": 144, "magnetic_order": "antiferromagnetic"}, "notes_on_the_results": {"notes": ["Within 1.5 eV of the Fermi level the density of states, per eV and atom and averaged over about 0.1 eV, is highest (0.62) at +0.60 eV. Within 1.5 eV of the Fermi level it is lowest (0.34) at +1.40 eV."]}, "run_times": {"this_property": ["Our DFT code, r²SCAN single point with density of states, 2 runs (24 atoms, 120 k-points, 720-point k-mesh for the density of states, spin-polarised): 9.0 to 12 min each on 16 vCPUs (AMD EPYC).", "Of these, the runs added for the analysis of the shells (methods run: r²SCAN) used 2.4 vCPU-hours.", "Of these, the runs added for the analysis of the Fermi level (methods run: r²SCAN) used 3.2 vCPU-hours.", "A calculation may also rest on runs that weren't added for it."]}}